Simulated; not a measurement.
{"formula": "Zr2As5", "space_group": "Cmcm", "property": "Bader charges", "method": {"name": "r²SCAN+rVV10, with Bader's analysis of the density", "program": "our DFT code", "known_error": "In our tests on over 100 crystals, our DFT code's and VASP's mean charges of an element differed by 0.01 e in the median, and by about 0.3 e at most, in perchlorates, where our DFT code's match a calculation with all the electrons."}, "notes": ["Sites are numbered by element in the order of the structure's list, and are given only where an element's atoms differ by 0.05 e or more.", "A Bader charge is not an oxidation state: in a salt it's usually smaller, and in an alloy it also counts how the atoms share the space.", "Our own script averages the atoms' charges, and gives any maximum of the density on a bond between two like atoms of a non-metal or metalloid to those atoms.", "Electrons between the atoms, as in an electride, count as an atom's unless the density has a maximum there."], "values": {"mean_charges_e": {"Zr": 1.69, "As": -0.68}, "charges_of_unlike_sites_e": {"As1": -1.11, "As2": -1.08, "As3": -0.34, "As4": -0.58, "As5": -0.27}, "mean_basin_volumes_Å3": {"Zr": 13.7, "As": 22.2}}, "structure": {"cell": {"a": 3.706, "b": 40.205, "c": 3.71}, "sites": [["Zr", "4c", 0, 0.1007, 0.25], ["Zr", "4c", 0, 0.3048, 0.25], ["As", "4c", 0, 0.172, 0.25], ["As", "4c", 0, 0.3762, 0.25], ["As", "4c", 0, 0.5451, 0.25], ["As", "4c", 0, 0.75, 0.25], ["As", "4c", 0, 0.9569, 0.25]], "relaxed_in": "r²SCAN+rVV10", "starting_structure": "a calculated one from the Open Quantum Materials Database"}, "ground_state": {"method": "r²SCAN+rVV10", "program": "our DFT code", "energy_above_hull_meV_per_atom": 92, "magnetic_order": "none"}, "run_times": {"this_property": ["Our DFT code, r²SCAN+rVV10 single point with Bader charges (14 atoms, 585 k-points): 47 s on 16 vCPUs (Intel Xeon)."]}}